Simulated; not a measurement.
{"formula": "RuW2Se4", "space_group": "P-1", "property": "electric field gradients and quadrupole couplings", "method": {"name": "r²SCAN", "program": "dft", "known_error": "In our tests on 74 crystals, 83 quadrupole couplings of various elements lay typically 10% from the measured ones, and within 25% four times in five, though small ones can be far off."}, "notes": ["The gradients are for atoms at rest. Vzz is the tensor's principal value of largest size. A coupling is the size of eQVzz/h, for the isotope's tabulated quadrupole moment Q (Stone, IAEA, INDC(NDS)-0833, 2021). A site's number counts its element's sites in the structure's order.", "Spin–orbit coupling is left out, which can move the gradients at and beside W. In our tests it moved some heavy elements' by next to nothing, and Bi's in Bi₂Se₃ by over half.", "We haven't compared a gradient at W1 and W2 with measurement, so the known error doesn't cover it."], "structure": {"cell": {"a": 6.695, "b": 6.688, "c": 6.844, "alpha": 94.29, "beta": 92.15, "gamma": 94.02}, "sites": [["Ru", "2i", 0.0899, 0.4492, 0.2634], ["W", "2i", 0.0418, 0.2358, 0.9101], ["W", "2i", 0.2633, 0.5847, 0.9485], ["Se", "2i", 0.1276, 0.8717, 0.7701], ["Se", "2i", 0.217, 0.3774, 0.6194], ["Se", "2i", 0.2881, 0.7789, 0.2833], ["Se", "2i", 0.3703, 0.2677, 0.1213]], "relaxed_in": "r²SCAN", "starting_structure": "a guess, made by putting other elements into another crystal's structure, and relaxing or resizing it with learned potentials"}, "values": {"sites": {"Ru": {"Vzz_1e21_V_per_m2": -3.41, "asymmetry": 0.79, "Vzz_axis": "towards a neighbouring Se", "isotope": "101Ru", "quadrupole_coupling_size_MHz": 37.9, "highest_NQR_line_MHz": 10.4}, "W1": {"Vzz_1e21_V_per_m2": -9.6, "asymmetry": 0.34}, "W2": {"Vzz_1e21_V_per_m2": -11.3, "asymmetry": 0.35}, "Se1": {"Vzz_1e21_V_per_m2": 10.1, "asymmetry": 0.49}, "Se2": {"Vzz_1e21_V_per_m2": -14.7, "asymmetry": 0.24}, "Se3": {"Vzz_1e21_V_per_m2": 12.7, "asymmetry": 0.22}, "Se4": {"Vzz_1e21_V_per_m2": 10.9, "asymmetry": 0.5}}}, "ground_state": {"method": "r²SCAN", "program": "dft", "energy_above_hull_meV_per_atom": 0, "magnetic_order": "none"}, "notes_on_the_results": {"notes": ["By Löwdin's projections, Ru's d orbitals hold 7.22 electrons, and dxy + dx²−y² − (dxz + dyz)/2 − dz² is −0.02, with z along the axis of Vzz. These counts move charge from anions to cations, so they compare only between sites with like neighbours, and to about 0.03 electron. A positive imbalance makes Vzz more positive, but uneven p orbitals, which aren't counted, often outweigh it.", "The remaining notes are on the crystal's structure and ground state.", "At its size, the gap in r²SCAN is typically 20 to 40% too narrow, by our tests, and can be under half the real one."]}, "run_times": {"this_property": ["r²SCAN single point with electric field gradients (14 atoms, 128 k-points): 18 s on 16 vCPUs (AMD EPYC).", "r²SCAN single point (14 atoms, 128 k-points): 26 s on 16 vCPUs (AMD EPYC).", "Together these used 12 vCPU-minutes."]}}